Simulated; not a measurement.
{"title": "A matched pair for the selective deposition of TiO₂: TiCl₄, with SiMe₃(NMe₂) as the inhibitor, on Ru(0001) and on TiO₂", "precursor": "TiCl₄ [titanium tetrachloride]", "inhibitor": "SiMe₃(NMe₂) [(dimethylamino)trimethylsilane]", "co-reactant": "H₂O [water]", "series": ["Selective deposition: each precursor, after SiMe₃(NMe₂) [(dimethylamino)trimethylsilane], on two surfaces. The first is bare Ru(0001), and the second is amorphous TiO₂ with 4.1 OH per nm²", "Selective deposition: TiCl₄ [titanium tetrachloride], after each inhibitor, on two surfaces. The first is bare Ru(0001), and the second is amorphous TiO₂ with 4.1 OH per nm²"], "method": "Plane-wave PAW DFT, on periodic slabs. Learned potentials quenched any glass and proposed the poses and paths, and r²SCAN+rVV10 refined the lowest, so it gives the structures, bond lengths and charges. The other functionals' energies are single points on those structures, with hybrids only where the slab has a gap. A lower pose or path may exist, and only a few sorts of first reaction were searched. On a layer those were up to three sorts at what is left of the surface, and one attack on the inhibitor.", "known_errors": "Such calculations failed our test of whether they predict a measured selectivity. A kinetic rule, which we fixed beforehand, turned their energies into a call of growth on one surface, on the other, or with no selectivity. It was right for 22 of 50 published cases (44%), where always saying “no selectivity” is right for 25. Of the 25 selective cases it got 6 and had 3 backwards, and it called 9 of the other 25 selective. Where all the functionals agreed it was right for 19 of 38. On 24 further cases it got 11, as does that same guess. This tests the slabs, the energies and that rule together, and says nothing of any one energy's accuracy. The simpler comparisons of rates that are given here weren't tested themselves, and neither they nor the methods' agreement should be read as a forecast of whether or where a film grows. Each surface is one small, ideal patch, which is taken to stay as it is. A rate is that of the most reactive site that was found, however scarce, so a face with few such sites can seem as reactive as one with many. Steps, grain boundaries, dirt, later reactions, the precursor's decomposition in the gas and the growth of nuclei are left out, so a ratio of first steps' rates isn't a film's selectivity. This method's transition states missed our check against measurements: r²SCAN+rVV10 put 18 of 19, mostly of small molecules on silicon and metals, lower against the gas than experiments do, and was off by 0.38 eV on average (76% of their mean size, or 3.7 decades in a rate at 250 °C), and rev-vdW-DF2 by 0.30 eV (59%). A second check judged r²SCAN+rVV10's mean errors by pass marks that we fixed beforehand. Its measurements are mostly of small molecules, and its desorptions mostly of weakly bound ones, near 200 K. The 55 free-energy barriers to desorption from metals were 22% off, mostly too high, which passes, but is no better than guessing one value for all (rev-vdW-DF2 was 30% off, mostly too low, and misses). Without Au and Ag r²SCAN+rVV10's error is 32%, which would miss. The 31 on bare oxides and graphite were 18% off, which passes (rev-vdW-DF2 was 29% off, and misses). The 20 prefactors of desorption were 1.5 decades off, mostly too high, which only just passes, but is no better than guessing one value for all. The 16 free-energy barriers to a first reaction on metals were 26% off, mostly too low, which misses (rev-vdW-DF2 was 26% off, mostly too low, and misses). The 14 free-energy barriers to a layer's decomposition on metals were 51% off, mostly too high, which misses, and is no better than guessing one value for all (rev-vdW-DF2 was 50% off, and misses). The worst was four times too high, in a perfect layer that left its fragments no free site, and 3 more layers gave no value. The 10 chances that a precursor reacts at a collision were 4.2 decades off, too high in 8, which misses, and is no better than guessing one value for all (rev-vdW-DF2 was 4.0 decades off, too high in 8, and misses). About half of those references are our estimates from the dose that saturates a face, whereas the calculation is for its best site. The 12 chances that H₂ or CH₄ reacts at a collision with a metal were 1.6 decades off, too high in 12, which passes (rev-vdW-DF2 was 1.0 decades off, too high in 10, and passes). The 43 full layers' densities were 27% off, which misses. On metals the outcome was right for 42 of 43 molecules that react on heating, and 18 of 27 that leave whole, which misses. Another 5 of its slowest cases hadn't ended. No rate was checked for a precursor of Mo, Ru or Hf, on a native oxide, or for any precursor on a layer.", "definitions": "Energies are electronic ones, in eV, with no zero-point term. A binding energy, a top and a reaction energy count from the surface and the molecule apart, and are negative where they lie lower. A reaction's top is its highest saddle, or what stands in for one, and its products may lie higher still. Its barrier is that top above the whole molecule's bound state, as it's given. No barrier was searched between that state and the gas or a path's start, so the desorption barrier is taken as the binding's size. A reaction's values are those of the site where its path was followed, and its product may lie lower at another. A table of the fastest reaction's rates takes each method's own fastest at each temperature. But on a layer each reaction's way in from the gas was followed too, and gives the top where it's the harder step. A layer's loss counts from the intact layer, with any co-reactant apart. It's that of one of the better-held molecules, so a weaker one may go sooner, and the last ones later. A method that has no value for it is given r²SCAN+rVV10's in the fates. Those and the uptakes are a freshly dosed layer's, before any co-reactant. A star marks what is bound to the surface, and ·H a molecule or ligand that has taken up a hydrogen.", "rates": {"about": "Rates are by transition-state theory, from each named method's energies on r²SCAN+rVV10's structures, with a value for each temperature. The spread is the range of the methods' logarithms. rev-vdW-DF2 and optB88-vdW are close kin, so their agreement shows little. Gases are ideal, with their translation, rigid rotation, symmetry number and spin. Calculated vibrations are r²SCAN+rVV10's harmonic ones, of the whole molecule and of the surface's light atoms that it engages. A small imaginary one counts as real, and any under 50 cm⁻¹ is raised to that. Vibrations from the clean face are r²SCAN+rVV10's harmonic ones for the same sort of state without the inhibitor, so they leave out any entropy that crowding takes. Estimated vibrations come from a rule of ours, which turns a gas's rigid motions into soft vibrations and is fitted to calculated ones, so their prefactors are only typical ones. On 919 calculated states, most of them outside that fit, it misses the free energy's thermal part by 12% on average (about 13-fold in a rate at 280 °C), and by far more with bulky ligands, so it's shifted to match a like calculated state where there is one. Every site is taken to cover 0.2 nm², to match the calculated one, to ignore its neighbours and to trap each molecule that strikes it while it's empty. Desorption follows from that by detailed balance. “At once” marks a constant over kT/h, about 10¹³ s⁻¹, where this theory fails and no spread is given. A reaction's rate is how fast an unreacted site is converted for good, if that were its only reaction. A product can fall back until its by-product leaves, or until a further step uses it up, which is assumed to take a second. Only the time that a site spends unreacted is counted, unless a reaction's note says otherwise, so a rate can exceed that step's. A reaction with no barrier, whose product lies below the bound molecule, is taken straight from the gas, with no wait as that molecule, so its rate is an upper limit. A layer's group that leaves as a molecule counts as lost only once it's in the gas. An H atom that splits off an arriving molecule on a metal is assumed not to return. The rate includes the wait for a molecule, so it can't exceed the collisions, and methods that all reach that limit may still differ on the barrier. Tunnelling, other conformers and a weakly bound molecule's free gliding are left out, so the spread isn't the whole error. These are single steps on an ideal face, and not rates of growth.", "celsius": [150, 250, 350], "pressures_Pa": {"precursor": 10, "inhibitor": 100, "co-reactant": 100}}, "surfaces": {"Ru(0001)": {"is": "bare Ru(0001)", "work_function_eV": {"r²SCAN+rVV10": 5.15}}, "TiO₂": {"is": "amorphous TiO₂ with 4.1 OH per nm²", "note": "This is one patch of 1.5 nm² of one glass, whose sites differ from each other and from other patches'. It has a hollow about 5 Å deep. In r²SCAN+rVV10 its three water molecules gain 1.35, 1.05 and 0.44 eV in turn, so the last is too weakly bound to stay even in moist air, and the second would probably desorb in a hot, dry reactor.", "slab's_band_edges_from_the_vacuum_eV": {"r²SCAN+rVV10": {"highest_filled": -7.82, "lowest_empty": -4.6}, "HSE06-D3(BJ)": {"highest_filled": -8.55, "lowest_empty": -4.15}}}}, "precursor_on_the_clean_surfaces": {"Ru(0001)": {"whole_molecule": {"held_by": "1 bond between its Ti and the face's Ru and 6 bonds between its Cl and the face's Ru", "shortest_distances_Å": {"its Ti to the face's Ru": 2.19, "its Cl to the face's Ru": 2.5}, "its_most_stretched_bond": "Ti–Cl, by 14%", "bader_charge_of_the_bound_molecule_e": -0.73, "binding_energy_eV": {"r²SCAN+rVV10": -3.53, "rev-vdW-DF2": -2.96, "optB88-vdW": -2.89, "spread": "0.64 eV (18%)"}, "vibrations": "calculated", "desorption": {"log10_prefactor_per_second_at_250_C": 17.2, "log10_rate_constant_per_second": {"r²SCAN+rVV10": [-23.6, -15.8, -10.5], "rev-vdW-DF2": [-16.8, -10.3, -5.9], "optB88-vdW": [-16.0, -9.7, -5.4], "spread": [7.6, 6.1, 5.1]}}}, "fastest_reaction_by_r²SCAN+rVV10_at_250_C": {"equation": "TiCl₄ → TiCl₃* + Cl*", "doubts": ["Some of these results are doubtful; see the notes after them."], "sort": "scission of its Ti–Cl bond", "lengths_at_its_top_Å": {"Ti–Cl, parting": 3.26}, "bader_charge_of_the_gas's_atoms_at_its_end_e": -0.66, "vibrations": "calculated", "log10_prefactor_per_second_at_250_C": 12.8, "notes_on_the_results": {"doubts": ["By r²SCAN+rVV10 at 250 °C its product mostly falls back, so its rate rests on the assumed further step, and would be higher if that is quicker, as when its parts move apart on the metal or one of them desorbs.", "One of its bonds parts where no saddle was located, so its saddle is that of another stage."]}}}, "TiO₂": {"cell": "1.46 nm², 117 atoms before the gas, 1×1 k-points and 540 eV", "doubts": ["Some of these results are doubtful; see the notes after them."], "whole_molecule": {"held_by": "2 bonds between its Ti and the face's O and 1 bond between its Cl and the face's Ti", "shortest_distances_Å": {"its Ti to the face's O": 2.02, "its Cl to the face's Ti": 2.48}, "its_most_stretched_bond": "Ti–Cl, by 22%", "bader_charge_of_the_bound_molecule_e": -0.09, "binding_energy_eV": {"r²SCAN+rVV10": -1.56, "rev-vdW-DF2": -1.23, "optB88-vdW": -1.43, "HSE06-D3(BJ)": -1.8, "ωB97M-V": -1.59, "spread": "0.57 eV (37%)"}, "vibrations": "calculated", "desorption": {"log10_prefactor_per_second_at_250_C": 17.6, "log10_rate_constant_per_second": {"r²SCAN+rVV10": [0.4, 3.7, 6.0], "rev-vdW-DF2": [4.4, 7.0, 8.7], "optB88-vdW": [2.0, 5.0, 7.0], "HSE06-D3(BJ)": [-2.4, 1.4, 4.0], "ωB97M-V": [0.1, 3.5, 5.7], "spread": [6.8, 5.6, 4.7]}}}, "fastest_reaction_by_r²SCAN+rVV10_at_250_C": {"equation": "O–H* + TiCl₄ → O–TiCl₃* + HCl", "doubts": ["Some of these results are doubtful; see the notes after them."], "sort": "exchange of its Cl with the face's O–H", "lengths_at_its_top_Å": {"O–H, parting": 1.33, "H–Cl, forming": 1.46, "Ti–O, forming": 1.98}, "reaction_energy_with_the_by_product_in_the_gas_eV": {"r²SCAN+rVV10": -0.79, "rev-vdW-DF2": -0.64, "optB88-vdW": -0.76, "HSE06-D3(BJ)": -1.06, "ωB97M-V": -0.86, "spread": "0.42 eV (53%)"}, "desorption_barrier_of_the_by_product_eV": {"r²SCAN+rVV10": 0.48, "rev-vdW-DF2": 0.38, "optB88-vdW": 0.49, "HSE06-D3(BJ)": 0.46, "ωB97M-V": 0.47, "spread": "0.11 eV (23%)"}, "vibrations": "calculated", "log10_prefactor_per_second_at_250_C": 13.1, "notes_on_the_results": {"doubts": ["One of its bonds parts where no saddle was located, so its saddle is that of another stage."]}}, "other_reactions": [{"equation": "TiCl₄ → TiCl₃* + Cl*", "r²SCAN+rVV10": {"reaction_energy_eV": -1.22}, "notes_on_the_results": {"doubts": ["At 250 °C its product mostly falls back."]}}], "notes_on_the_results": {"doubts": ["The bound molecule has a bond far longer than in the gas (Ti–Cl, by 22%), so it's only loosely called whole."]}}}, "inhibitor_on_the_clean_surfaces": {"Ru(0001)": {"whole_molecule": {"held_by": "1 bond between its N and the face's Ru", "shortest_distances_Å": {"its N to the face's Ru": 2.35}, "its_most_stretched_bond": "Si–N, by 5%", "bader_charge_of_the_bound_molecule_e": 0.03, "binding_energy_eV": {"r²SCAN+rVV10": -1.45, "rev-vdW-DF2": -1.1, "optB88-vdW": -1.15, "spread": "0.35 eV (24%)"}, "vibrations": "calculated", "desorption": {"log10_prefactor_per_second_at_250_C": 18.7, "log10_rate_constant_per_second": {"r²SCAN+rVV10": [1.7, 5.0, 7.2], "rev-vdW-DF2": [5.9, 8.4, 10.0], "optB88-vdW": [5.3, 7.9, 9.6], "spread": [4.2, 3.4, 2.8]}}}, "fastest_reaction_by_r²SCAN+rVV10_at_250_C": {"equation": "SiMe₃(NMe₂) → C₅H₁₄NSi* + H*, by C–H scission", "doubts": ["Some of these results are doubtful; see the notes after them."], "sort": "scission of one of its C–H bonds", "lengths_at_its_top_Å": {"C–H, parting": 1.45}, "bader_charge_of_the_gas's_atoms_at_its_end_e": -0.6, "vibrations": "calculated", "log10_prefactor_per_second_at_250_C": 12.0, "notes_on_the_results": {"doubts": ["Its reaction energy is that of a lower form of the product, to which no way was calculated."]}}, "other_reactions": [{"equation": "SiMe₃(NMe₂) → SiMe₃* + NMe₂*", "doubts": ["Some of these results are doubtful; see the notes after them."], "notes_on_the_results": {"doubts": ["No path was found.", "On its path the molecule comes near its periodic image, so the values include that contact.", "Its reaction energy is that of a lower form of the product, to which no way was calculated."]}}]}, "TiO₂": {"cell": "1.46 nm², 117 atoms before the gas, 1×1 k-points and 540 eV", "whole_molecule": {"held_by": "1 bond between its N and the face's Ti", "shortest_distances_Å": {"its N to the face's Ti": 2.36}, "its_most_stretched_bond": "Si–N, by 5%", "bader_charge_of_the_bound_molecule_e": 0.12, "binding_energy_eV": {"r²SCAN+rVV10": -1.22, "rev-vdW-DF2": -0.99, "optB88-vdW": -1.27, "HSE06-D3(BJ)": -1.28, "ωB97M-V": -1.29, "spread": "0.30 eV (25%)"}, "vibrations": "calculated", "desorption": {"log10_prefactor_per_second_at_250_C": 19.1, "log10_rate_constant_per_second": {"r²SCAN+rVV10": [6.2, 8.7, 10.4], "rev-vdW-DF2": [8.9, 10.9, 12.2], "optB88-vdW": [5.7, 8.3, 10.0], "HSE06-D3(BJ)": [5.5, 8.2, 9.9], "ωB97M-V": [5.4, 8.1, 9.8], "spread": [3.5, 2.8, 2.4]}}}, "fastest_reaction_by_r²SCAN+rVV10_at_250_C": {"equation": "O–H* + SiMe₃(NMe₂) → O–SiMe₃* + HNMe₂", "sort": "exchange of its NMe₂ with the face's O–H", "lengths_at_its_top_Å": {"O–H, parting": 1.97, "H–N, forming": 1.02, "Si–O, forming": 2.14}, "reaction_energy_with_the_by_product_in_the_gas_eV": {"r²SCAN+rVV10": -1.23, "rev-vdW-DF2": -1.14, "optB88-vdW": -1.32, "HSE06-D3(BJ)": -1.38, "spread": "0.24 eV (20%)"}, "desorption_barrier_of_the_by_product_eV": {"r²SCAN+rVV10": 0.4, "rev-vdW-DF2": 0.32, "optB88-vdW": 0.45, "HSE06-D3(BJ)": 0.39, "spread": "0.13 eV (32%)"}, "vibrations": "calculated", "log10_prefactor_per_second_at_250_C": 12.7}, "other_reactions": [{"equation": "SiMe₃(NMe₂) → SiC₅H₁₅N(H)*, with what it took from the face in brackets", "r²SCAN+rVV10": {"reaction_energy_eV": -1.56}, "notes_on_the_results": {"doubts": ["No barrier was found.", "At 250 °C its product mostly falls back."]}}, {"equation": "SiMe₃(NMe₂) → SiMe₃* + NMe₂*", "doubts": ["Some of these results are doubtful; see the notes after them."], "r²SCAN+rVV10": {"reaction_energy_eV": -1.31}, "notes_on_the_results": {"doubts": ["At 250 °C its product mostly falls back.", "Its reaction energy is that of a lower form of the product, to which no way was calculated."]}}]}}, "inhibitor_layers": {"Ru(0001)": {"form": "a layer of SiC₅H₁₄N from SiMe₃(NMe₂), held by C–Ru and N–Ru bonds (SiMe₃(NMe₂) → SiC₅H₁₄N* + ½ H₂)", "molecules_in_the_cell": 3, "molecules_per_nm2": 1.9, "height_Å": 5.4, "bonds_to_the_face": {"C–Ru": {"for_each_molecule": 3.0, "mean_Å": 2.33}, "N–Ru": {"for_each_molecule": 1.0, "mean_Å": 2.34}}, "share_of_the_face_hidden_from_above": 0.8, "widest_opening_from_above_Å": 1.8, "widest_opening_with_one_missing_Å": 7.6, "energy_of_adding_the_first_eV": {"r²SCAN+rVV10": -1.65, "rev-vdW-DF2": -1.35, "optB88-vdW": -1.29, "spread": "0.36 eV (22%)"}, "loss_by_heat": {"equation": "C₅H₁₄NSi* → CH₂* + C₄H₁₂NSi*", "doubts": ["Only the scission of one of each molecule's Si–C bonds was searched. Its other bonds may part far sooner.", "Some of these results are doubtful; see the notes after them."], "vibrations": "calculated and estimated", "log10_rate_of_crossing_its_top_per_molecule_per_second": {"r²SCAN+rVV10": [10.1, 10.6, 11.0], "rev-vdW-DF2": [10.3, 10.8, 11.1], "optB88-vdW": [9.4, 10.1, 10.5], "spread": [0.9, 0.7, 0.6]}, "notes_on_the_results": {"doubts": ["By r²SCAN+rVV10 at 250 °C its product mostly falls back, so its rate of crossing is an upper limit on its decomposing by this path.", "Another proposed path, which might be lower, came to nothing in DFT.", "In C₅H₁₄NSi* → CH₂* + C₄H₁₂NSi* nothing was followed to the gas. Its products were reached by no joined path, and may still lie far above their lowest places. So the molecule may decompose nearly as fast as it crosses that top.", "Its reaction energy is that of a lower form of the product, to which no way was calculated."]}}, "loss_by_H₂O": {"equation": "C₅H₁₄NSi* + H₂O → SiMe₃(NMe₂) + OH*", "doubts": ["Some of these results are doubtful; see the notes after them."], "reaction_energy_with_the_by_product_in_the_gas_eV": {"r²SCAN+rVV10": 0.86, "rev-vdW-DF2": 0.68, "optB88-vdW": 0.64, "spread": "0.22 eV (26%)"}, "the_same_with_the_product_settled_to_a_lower_form_which_the_rates_do_not_use_eV": {"r²SCAN+rVV10": 0.73, "rev-vdW-DF2": 0.61, "optB88-vdW": 0.6, "spread": "0.13 eV (18%)"}, "vibrations": "calculated", "log10_rate_per_molecule_per_second": {"r²SCAN+rVV10": [-1.7, -0.8, -0.2], "rev-vdW-DF2": [-3.2, -2.1, -1.3], "optB88-vdW": [-2.2, -1.3, -0.6], "spread": [1.5, 1.3, 1.1]}, "notes_on_the_results": {"doubts": ["The layer is crowded, in that its weakest molecule gains 0.4 eV less than a lone one in r²SCAN+rVV10. Any one molecule's loss can relieve that, so a fast loss may only thin the layer."]}}}, "TiO₂": {"form": "a layer of SiC₃H₉ from SiMe₃(NMe₂), held by Si–O bonds, in place of some of the face's H (SiMe₃(NMe₂) + H* → SiC₃H₉* + C₂H₇N)", "molecules_in_the_cell": 5, "molecules_per_nm2": 3.4, "height_Å": 3.5, "bonds_to_the_face": {"Si–O": {"for_each_molecule": 1.0, "mean_Å": 1.67}}, "share_of_the_face_hidden_from_above": 0.91, "widest_opening_from_above_Å": 1.5, "widest_opening_with_one_missing_Å": 3.0, "face's_protons_left_in_the_cell": {"O–H": 1}, "energy_of_adding_the_first_eV": {"r²SCAN+rVV10": -1.23, "rev-vdW-DF2": -1.14, "optB88-vdW": -1.32, "HSE06-D3(BJ)": -1.38, "ωB97M-V": -1.24, "spread": "0.24 eV (20%)"}, "loss_by_H₂O": {"equation": "C₃H₉OSi* + H₂O → C₃H₁₀OSi + OH*", "reaction_energy_with_the_by_product_in_the_gas_eV": {"r²SCAN+rVV10": 0.64, "rev-vdW-DF2": 0.63, "optB88-vdW": 0.82, "HSE06-D3(BJ)": 0.81, "ωB97M-V": 0.7, "spread": "0.19 eV (30%)"}, "vibrations": "calculated", "log10_rate_per_molecule_per_second": {"r²SCAN+rVV10": [-1.0, -0.5, -0.1], "rev-vdW-DF2": [-2.6, -1.7, -1.2], "optB88-vdW": [-2.0, -1.2, -0.7], "HSE06-D3(BJ)": [-3.6, -2.5, -1.8], "ωB97M-V": [-2.9, -2.0, -1.4], "spread": [2.6, 2.0, 1.7]}}}}, "precursor_on_a_full_layer": {"TiO₂": {"cell": "1.46 nm², with 177 atoms in the slab and its layer, 1×1 k-points and a cutoff of 540 eV", "not_searched": ["The layer leaves no site for exchange of its Cl with the face's O–H.", "The clean face's reaction TiCl₄ → TiCl₃* + Cl* wasn't searched here."], "whole_molecule": {"held_by": "bonding of its Ti to the face's O, bonding of its Cl to the face's Ti and hydrogen bonding of its Cl to the face's H", "shortest_distances_Å": {"its Cl to the face's Ti": 2.54, "its Ti to the face's O": 1.99}, "height_of_its_Ti_above_the_undisturbed_layer's_highest_heavy_atom_Å": -3.3, "bader_charge_of_the_bound_molecule_e": -0.19, "binding_energy_eV": {"r²SCAN+rVV10": -1.14, "rev-vdW-DF2": -0.69, "optB88-vdW": -0.99, "HSE06-D3(BJ)": -1.31, "ωB97M-V": -1.3, "spread": "0.62 eV (54%)"}, "vibrations": "estimated", "desorption": {"log10_prefactor_per_second_at_250_C": 18.3, "log10_rate_constant_per_second": {"r²SCAN+rVV10": [5.3, 7.8, 9.5], "rev-vdW-DF2": [10.7, 12.2, "at once"], "optB88-vdW": [7.1, 9.3, 10.7], "HSE06-D3(BJ)": [3.4, 6.2, 8.2], "ωB97M-V": [3.4, 6.3, 8.2], "spread": [7.3, 6.0, null]}}}, "fastest_reaction_by_r²SCAN+rVV10_at_250_C": {"sort": "an attack across the Si–O bond that anchors the inhibitor", "lengths_at_its_top_Å": {"Si–O, parting": 2.05, "Si–Cl, forming": 2.39, "Ti–O, forming": 1.89}, "reaction_energy_with_the_by_product_in_the_gas_eV": {"r²SCAN+rVV10": -0.49, "rev-vdW-DF2": -0.36, "optB88-vdW": -0.33, "HSE06-D3(BJ)": -0.66, "ωB97M-V": -0.55, "spread": "0.33 eV (67%)"}, "desorption_barrier_of_the_by_product_eV": {"r²SCAN+rVV10": 0.39, "rev-vdW-DF2": 0.4, "optB88-vdW": 0.59, "HSE06-D3(BJ)": 0.52, "ωB97M-V": 0.45, "spread": "0.20 eV (51%)"}, "vibrations": "calculated and estimated", "log10_prefactor_per_second_at_250_C": 13.1}}}, "precursor_on_a_layer_with_one_molecule_missing": {"Ru(0001)": {"note": "These take the layer as given, though r²SCAN+rVV10 doesn't show it to stay at 150 or 250 or 350 °C.", "cell": "1.57 nm², with 142 atoms in the slab and its layer, 2×2 k-points and a cutoff of 510 eV", "not_searched": ["No further reaction was searched, since in the learned potential the precursor reacts freely with the face itself."], "whole_molecule": {"held_by": "bonding of its Ti to the face's Ru and bonding of its Cl to the face's Ru", "shortest_distances_Å": {"its Cl to the face's Ru": 2.55, "its Ti to the face's Ru": 2.17}, "height_of_its_Ti_above_the_undisturbed_layer's_highest_heavy_atom_Å": -2.5, "bader_charge_of_the_bound_molecule_e": -0.92, "binding_energy_eV": {"r²SCAN+rVV10": -3.69, "rev-vdW-DF2": -3.12}, "vibrations": "estimated", "desorption": {"log10_prefactor_per_second_at_250_C": 17.5, "log10_rate_constant_per_second": {"r²SCAN+rVV10": [-25.8, -17.5, -11.9], "rev-vdW-DF2": [-19.0, -12.0, -7.3], "optB88-vdW": [-19.4, -12.3, -7.5], "spread": [6.8, 5.5, 4.6]}}}, "fastest_reaction_by_r²SCAN+rVV10_at_250_C": {"equation": "TiCl₄ → TiCl₃* + Cl*", "doubts": ["Some of these results are doubtful; see the notes after them."], "sort": "scission of its Ti–Cl bond", "lengths_at_its_top_Å": {"Ti–Cl, parting": 2.72}, "vibrations": "from the clean face and estimated", "log10_prefactor_per_second_at_250_C": 13.1, "notes_on_the_results": {"doubts": ["By r²SCAN+rVV10 at 250 °C its product mostly falls back, so its rate rests on the assumed further step, and would be higher if that is quicker, as when its parts move apart on the metal or one of them desorbs.", "Its saddle wasn't followed down to the reactants and the products."]}}}, "TiO₂": {"cell": "1.46 nm², with 165 atoms in the slab and its layer, 1×1 k-points and a cutoff of 540 eV", "doubts": ["Some of these results are doubtful; see the notes after them."], "not_searched": ["The clean face's reaction TiCl₄ → TiCl₃* + Cl* wasn't searched here."], "whole_molecule": {"held_by": "bonding of its Ti to the face's O and bonding of its Cl to the face's Ti", "shortest_distances_Å": {"its Cl to the face's Ti": 2.58, "its Ti to the face's O": 2.0}, "height_of_its_Ti_above_the_undisturbed_layer's_highest_heavy_atom_Å": -2.7, "bader_charge_of_the_bound_molecule_e": -0.16, "binding_energy_eV": {"r²SCAN+rVV10": -1.09, "rev-vdW-DF2": -0.68, "optB88-vdW": -0.93, "HSE06-D3(BJ)": -1.22, "ωB97M-V": -1.17, "spread": "0.54 eV (50%)"}, "vibrations": "estimated", "desorption": {"log10_prefactor_per_second_at_250_C": 18.1, "log10_rate_constant_per_second": {"r²SCAN+rVV10": [4.8, 7.4, 9.1], "rev-vdW-DF2": [9.8, 11.4, 12.4], "optB88-vdW": [6.8, 8.9, 10.4], "HSE06-D3(BJ)": [3.3, 6.1, 8.0], "ωB97M-V": [4.0, 6.7, 8.5], "spread": [6.5, 5.3, 4.4]}}}, "fastest_reaction_by_r²SCAN+rVV10_at_250_C": {"equation": "O–H* + TiCl₄ → O–TiCl₃* + HCl", "doubts": ["Some of these results are doubtful; see the notes after them."], "sort": "exchange of its Cl with the face's O–H", "lengths_at_its_top_Å": {"O–H, parting": 1.24, "H–Cl, forming": 1.51, "Ti–O, forming": 2.2}, "reaction_energy_with_the_by_product_in_the_gas_eV": {"r²SCAN+rVV10": -0.53, "rev-vdW-DF2": -0.31, "optB88-vdW": -0.48, "HSE06-D3(BJ)": -0.72, "ωB97M-V": -0.63, "spread": "0.41 eV (77%)"}, "desorption_barrier_of_the_by_product_eV": {"r²SCAN+rVV10": 0.31, "rev-vdW-DF2": 0.29, "optB88-vdW": 0.35, "HSE06-D3(BJ)": 0.35, "ωB97M-V": 0.29, "spread": "0.06 eV (19%)"}, "vibrations": "calculated and from the clean face and estimated", "log10_prefactor_per_second_at_250_C": 13.1, "notes_on_the_results": {"doubts": ["Other bonds changed too, or an inhibitor was pushed up, and the energies include that."]}}, "other_reactions": [{"equation": "O–[C₃H₉Si]* + TiCl₄ → O–TiCl₃* + [C₃H₉Si]Cl, where the inhibitor's group is in square brackets", "r²SCAN+rVV10": {"reaction_energy_with_the_by_product_in_the_gas_eV": -0.1}}], "notes_on_the_results": {"doubts": ["The whole precursor also has a lower state between the inhibitors. In r²SCAN+rVV10 it lies at -1.30 eV from the gas, and a held structure on that way in at +0.08. The rates don't wait in it, and so may be too high where it's cool.", "Other bonds changed too, or an inhibitor was pushed up, and the energies include that."]}}}, "comparison": {"about": "These are calculated steps on ideal slabs, and no forecast of whether or where a film grows, even where the methods agree. A rule that we built on such steps called 22 of 50 published cases of selective deposition rightly (44%), where always saying “no selectivity” gets 25. What follows comes from the same states as the rates above. The precursor's uptake is how often an empty site gains it for at least a second. Where the bound molecule stays that long, every collision is assumed to count, less any that a calculated saddle before that state turns back. Otherwise it's the collisions times the chance of its likeliest reaction that leaves its central atom there. It has a range where a product can fall back or carry that atom off, or where the whole molecule, if it ignored its neighbours, would fill most sites but leaves within a second, as the further step that uses that state up takes a second or no time. Where r²SCAN+rVV10 has a by-product leave within that second, its calculated exit is the further step, and gives no range. By our own criterion the inhibitor stays where a lone molecule takes the layer's form within 100 s at 100 Pa, and then can't return to the gas within a second. A form that loses an H to a metal, or an acidic one to a bare metallic nitride's N or a metal's adsorbed O (whose hop to the metal is assumed), stays instead unless it's over 0.2 eV uphill in free energy, with that H adsorbed or gone as H₂ at 0.1 Pa, and always where we lack the H's energy. The layer is then taken to be complete, unless heat removes one of its molecules, or takes one over the top of a scission on a metal (other than a β hydrogen's), within a second, which may only thin it, and the precursor then has no rate. Nor has it where a form that wouldn't last crosses such a top, or loses one of two fragments other than H, sooner than it returns to the gas. Otherwise, where no form stays the surface is taken to be clean, though a few molecules may still break there, and where only another form does, whose layer wasn't calculated, the precursor has no rate. A layer is full by our own cut-off on what a further molecule gains, and a missing molecule's site is as it was before the inhibitor came. Further bonds, cross-links and reactions of a molecule's leftover ligands are left out, and only a few sorts of loss were searched. A form that has given off a by-product is assumed not to return, though on a hydroxylated oxide it might, by taking a neighbouring OH's proton.", "the_inhibitor's_fate": {"Ru(0001)": {"note": "These leave out a possible way of decomposing, which wasn't searched.", "r²SCAN+rVV10": ["thins or decomposes", "thins or decomposes", "thins or decomposes"], "rev-vdW-DF2": ["thins or decomposes", "thins or decomposes", "thins or decomposes"], "optB88-vdW": ["thins or decomposes", "thins or decomposes", "thins or decomposes"]}, "TiO₂": {"note": "These leave out its decomposition, which has no calculated rate.", "r²SCAN+rVV10": ["stays", "stays", "stays"], "rev-vdW-DF2": ["stays", "stays", "stays"], "optB88-vdW": ["stays", "stays", "stays"], "HSE06-D3(BJ)": ["stays", "stays", "stays"]}}, "log10_of_the_precursor's_uptake_on_Ru(0001)_over_that_on_TiO₂": {"without the inhibitor": {"r²SCAN+rVV10": [0.0, 0.0, 0.0], "rev-vdW-DF2": [0.0, 0.0, 0.0], "optB88-vdW": [0.0, 0.0, 0.0], "spread": [0.0, 0.0, 0.0]}}, "at_250_C": {"the inhibitor": "By r²SCAN+rVV10, on Ru(0001) the inhibitor thins or decomposes, and on TiO₂ it stays. On Ru(0001) heat breaks up a better-held molecule of the layer in very roughly 10^-11 s (C₅H₁₄NSi* → CH₂* + C₄H₁₂NSi*, -0.7 eV), though its fragments may rejoin. What that leaves can differ from the calculated gap. On Ru(0001) H₂O removes a better-held molecule of the layer in about 10^1 s (C₅H₁₄NSi* + H₂O → SiMe₃(NMe₂) + OH*, +0.9 eV), which may only thin it, as it's crowded. What that leaves can differ from the calculated gap. On TiO₂ H₂O removes a better-held molecule of the layer in about 10^0 s (C₃H₉OSi* + H₂O → C₃H₁₀OSi + OH*, +0.6 eV). What that leaves can differ from the calculated gap. On TiO₂ no rate is given for the layer's loss by heat. The film's own surface is like TiO₂, so in this model further doses of the inhibitor would fare on the film as they do there.", "without the inhibitor": "By r²SCAN+rVV10, on Ru(0001) the precursor binds by 3.5 eV and stays, and is assumed to be taken up at every collision, which is an upper limit, as any barrier on its way in is left out. On TiO₂ the precursor is taken up by reacting (O–H* + TiCl₄ → O–TiCl₃* + HCl), at about 10^4 s⁻¹. On TiO₂ part of that reaction's way has no calculated top, so the rate may be too high. Its calculated uptake is within tenfold on the two by all 3 methods. It's over 1 s⁻¹ on both by all 3 methods."}}, "run_times": {"about": "Measured hours of all the calculations that this pair draws on, most of which other records share. A card is a GPU.", "programs": ["dft", "dft", "PET-MAD-S 1.6.0", "simple-dftd3 1.7"], "r²SCAN+rVV10": {"core_hours": 1965.1}, "rev-vdW-DF2": {"core_hours": 199.9}, "optB88-vdW": {"core_hours": 224.15}, "HSE06-D3(BJ)": {"core_hours": 63.41, "card_hours": 0.18}, "ωB97M-V": {"core_hours": 418.57, "card_hours": 0.34}, "searches, and other runs": {"core_hours": 686.76, "card_hours": 0.27}}}